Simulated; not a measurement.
{"formula": "Sr5OS4", "space_group": "I4", "property": "Seebeck coefficient against doping and temperature", "of": {"carriers": "electrons"}, "method": {"name": "Boltzmann equation at a constant relaxation time, on HSE06's bands with spin–orbit coupling, as our own script fitted them to its levels and r²SCAN's", "program": "The DFT code and BoltzTraP2 26.3.1", "known_error": "In our only tests with gaps over 1 eV in r²SCAN, on three oxides and TiCoSb, whose gaps reach 2.2 eV, it fell short of all 14 measured coefficients, typically by a third."}, "notes": ["BoltzTraP2 interpolated the bands from 246 k-points that symmetry leaves distinct, and misses further points near the edges by about 1 meV.", "Each mass is that of one parabolic band with as many electrons and the same conductivity or Seebeck coefficient.", "The values without an axis are for grains of all orientations side by side.", "While one sign of carrier conducts, the coefficient depends on how the relaxation time changes with energy, and not on its length. The second set of values has scattering in proportion to the density of states, which in doped crystals missed measurements by more, nearly always falling short, and sometimes had the wrong sign.", "The highest power factor is sought among the dopings of 10¹⁷ to 10²¹ per cm³ that give the coefficient the carriers' own sign, and leave the Fermi level within 0.5 eV of the gap.", "Doping only moves the Fermi level in the static crystal's bands, which is crude at 10²¹ per cm³. Phonon drag and polarons are left out, and whether the crystal can be so doped or so heated isn't calculated.", "The remaining notes are on the crystal's structure and ground state.", "The gap in r²SCAN+rVV10 is typically 20 to 30% too narrow, by our tests."], "values": {"net_doping_per_cm3": [1e+18, 1e+19, 1e+20, 1e+21], "seebeck_coefficient_microvolt_per_K": {"300 K": [-511, -315, -137, -27], "600 K": [-600, -402, -211, -58], "900 K": [-648, -450, -256, -87]}, "seebeck_coefficient_with_scattering_by_density_of_states_microvolt_per_K": {"300 K": [-454, -262, -101, -15], "600 K": [-550, -353, -168, -36], "900 K": [-602, -404, -212, -58]}, "seebeck_coefficient_by_axis_microvolt_per_K": {"a": {"300 K": [-514, -318, -138, -20], "600 K": [-600, -402, -210, -49], "900 K": [-644, -446, -250, -78]}, "c": {"300 K": [-505, -310, -135, -37], "600 K": [-600, -403, -213, -71], "900 K": [-655, -458, -264, -100]}}, "conductivity_over_relaxation_time_1e18_per_ohm_m_s": {"300 K": [0.058, 0.57, 5.7, 48], "600 K": [0.056, 0.56, 5.5, 47], "900 K": [0.053, 0.53, 5.3, 45]}, "conductivity_over_relaxation_time_by_axis_1e18_per_ohm_m_s": {"a": {"300 K": [0.054, 0.54, 5.4, 44], "600 K": [0.053, 0.53, 5.3, 42], "900 K": [0.05, 0.5, 4.9, 40]}, "c": {"300 K": [0.065, 0.65, 6.2, 57], "600 K": [0.062, 0.61, 6.1, 57], "900 K": [0.06, 0.6, 5.9, 57]}}, "fermi_level_above_the_conduction_band_bottom_eV": {"300 K": [-0.09, -0.02, 0.06, 0.3], "600 K": [-0.23, -0.11, 0.03, 0.29], "900 K": [-0.39, -0.21, -0.02, 0.28]}, "conductivity_mass_in_electron_masses": {"300 K": [0.49, 0.49, 0.49, 0.58], "600 K": [0.5, 0.5, 0.51, 0.6], "900 K": [0.53, 0.53, 0.53, 0.62]}, "seebeck_mass_in_electron_masses": {"300 K": [1.1, 1.1, 1.2, 0.89], "600 K": [1.1, 1.1, 1.1, 0.98], "900 K": [1.1, 1.1, 1.1, 1.0]}, "highest_power_factor_over_relaxation_time_1e10_W_per_m_K2_s": {"300 K": 11, "600 K": 27, "900 K": 44}, "doping_at_that_power_factor_per_cm3": {"300 K": 1e+20, "600 K": 2e+20, "900 K": 3e+20}, "seebeck_coefficient_at_that_power_factor_microvolt_per_K": {"300 K": -132, "600 K": -147, "900 K": -158}, "gap_of_these_bands_eV": 3.61}, "structure": {"cell": {"a": 9.22, "c": 5.959}, "sites": [["Sr", "2a", 0, 0, 0], ["Sr", "8c", 0.0906, 0.2784, 0.4559], ["O", "2a", 0, 0, 0.415], ["S", "8c", 0.0955, 0.2992, 0.9536]], "relaxed_in": "r²SCAN+rVV10", "starting_structure": "a calculated one from the Alexandria database"}, "ground_state": {"method": "r²SCAN+rVV10", "program": "dft", "energy_above_hull_meV_per_atom": 81, "magnetic_order": "none"}, "notes_on_the_results": {"notes": ["The bands are r²SCAN's, corrected by a fit to HSE06's own levels at 37 k-points. Near the edges the fit misses a point that is left out of it by about 4 meV, on average.", "The bands have a gap of 3.61 eV, against a gap of 3.03 eV in r²SCAN with spin–orbit coupling.", "Within 0.3 eV of their bottom, the conduction bands have minima at the zone-boundary point k = (0.5, 0.5, 0) (2 valleys) and at the zone-boundary point k = (1, 0, 0) (one valley, 0.01 eV higher). Here k is in the reciprocal axes of the conventional cell. Valleys with a barrier of under 15 meV between them count as one."]}, "run_times": {"this_property": ["r²SCAN single point, 2 runs (10 atoms): 9 s (45 k-points) and 12 s (160 k-points) on 4 vCPUs (AMD EPYC).", "r²SCAN single point with band energies, 3 runs (10 atoms, 45 k-points): from 9 s (bands at 13 k-points) to 15 s (bands at 42 k-points) on 4 vCPUs (AMD EPYC), summing to 37 s.", "r²SCAN+SOC single point with band energies, 4 runs (10 atoms, 45 k-points): from 11 s (bands at 6 k-points) to 49 s (bands at 140 k-points) on 16 vCPUs, summing to 94 s.", "Gaussian-process model of a hybrid's correction to the bands, 3 runs: 1 to 2 s each on 4 vCPUs (AMD EPYC), summing to 4 s.", "HSE06+SOC single point with band energies, 2 runs (10 atoms, 3×3×3 k-mesh, light settings): 77 s (bands at 18 k-points) and 2.7 min (bands at 13 k-points) on 16 vCPUs.", "BoltzTraP2, band interpolation and Boltzmann transport (10 atoms, 30 bands, 246 irreducible k-points): 4 s on 4 vCPUs (AMD EPYC).", "BoltzTraP2, band interpolation and search for valleys (10 atoms, 30 bands, 246 irreducible k-points): 2 s on 4 vCPUs (AMD EPYC).", "Together these used 93 vCPU-minutes."]}}